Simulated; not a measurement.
{"formula": "Na3VO3S", "space_group": "R3c", "property": "pair of antisites", "of": {"defect": "Na and V on each other's sites", "charge": 0}, "method": {"name": "r²SCAN supercell, relaxed in a fixed cell", "program": "dft", "known_error": "It wasn't checked against measurement; in our tests larger cells changed it by up to 0.52 eV, and may change it by more where the two atoms aren't neighbours or leave their sites."}, "notes": ["Only the neutral defect was calculated, though in a crystal with a gap a charged one may cost less.", "The remaining notes are on the crystal's structure and ground state.", "In a chromate or an alkali metal's vanadate, the gap in r²SCAN can be too wide, as four were by 15 to 23% in our tests."], "caution": "Some of these results are doubtful; see the notes after them.", "structure": {"cell": {"a": 8.51, "c": 12.164}, "sites": [["Na", "18b", -0.0003, 0.309, 0], ["V", "6a", 0, 0, 0.2176], ["O", "18b", 0.0002, 0.1888, 0.1742], ["S", "6a", 0, 0, 0.4009]], "relaxed_in": "r²SCAN", "starting_structure": "a calculated one from the Materials Project"}, "values": {"energy_to_exchange_two_nearby_atoms_eV": null}, "ground_state": {"method": "r²SCAN", "program": "dft", "energy_above_hull_meV_per_atom": 0, "magnetic_order": "none"}, "notes_on_the_results": {"notes": ["Its energy isn't settled. Of the 21 atoms over 5.0 Å away, it moves 1 by more than the 0.5 Å that is allowed. The largest such move is Na's 0.83 Å, so the supercell may be too small for it, or the crystal unstable. In a supercell of 64 atoms that repeats every 10.6 Å, the calculation gave 5.06 eV for the exchange of Na–V (3.01 Å). A lone swap's energy in this crystal may be very different, so nothing here counts as a value. A learned potential (PET-OMat) gave DFT its first guess."]}, "run_times": {"this_property": ["The learned potential PET-OMat, relaxations of a supercell with an antisite pair (64 atoms, 2 defect positions): 2.5 min on 16 vCPUs (AMD EPYC).", "r²SCAN relaxation in a fixed cell, 2 runs (64 atoms, 2×2×2 k-mesh, 8 steps): 29 to 56 s each on 16 vCPUs (Intel Xeon).", "r²SCAN single point, 3 runs (64 atoms): from 39 s (2×2×2 k-mesh, spin-polarised) to 64 s (3×3×3 k-mesh) on 16 vCPUs (Intel Xeon), summing to 2.5 min.", "r²SCAN single point, 2 runs (16 atoms): 9 s (32 k-points) and 16 s (108 k-points) on 4 vCPUs (Intel Xeon).", "Together these used 1.7 vCPU-hours.", "Its runs, timed or not, include those on the perfect crystal."]}}